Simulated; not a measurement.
{"formula": "C15H15N3O3S", "space_group": "P-1", "property": "band gap", "method": {"name": "HSE06, without phonons or spin–orbit coupling, but for the values that name the coupling", "program": "dft", "known_error": "In our tests on crystals of molecules or rare-gas atoms, HSE06's gap was 2 to 4.6 eV narrower than our G₀W₀'s and 3.8 narrower than one measured band gap, though 0.3 above one edge of absorption."}, "notes": ["Coordinates of k are in the reciprocal axes of the conventional cell."], "values": {"band_gap_eV": 4.15, "gap_type": "indirect", "valence_top_at": "zone-boundary point k = (0.5, 0.5, 0)", "conduction_bottom_at": "zone-boundary point k = (0, 0.5, 0.5)", "least_direct_gap_eV": 4.19, "least_direct_gap_at": "zone-boundary point k = (0, 0.5, 0)", "band_gap_with_spin_orbit_eV": 4.15}, "structure": {"cell": {"a": 8.477, "b": 8.91, "c": 10.444, "alpha": 74.4, "beta": 83.21, "gamma": 69.2}, "sites": [["C", "2i", 0.0226, 0.3062, 0.4653], ["C", "2i", 0.0206, 0.0917, 0.7901], ["C", "2i", 0.0524, 0.3414, 0.8269], ["C", "2i", 0.091, 0.1393, 0.3066], ["C", "2i", 0.0743, 0.8614, 0.6867], ["C", "2i", 0.1068, 0.1685, 0.8562], ["C", "2i", 0.1396, 0.2197, 0.383], ["C", "2i", 0.1299, 0.4205, 0.8835], ["C", "2i", 0.1442, 0.686, 0.5308], ["C", "2i", 0.1926, 0.7717, 0.6039], ["C", "2i", 0.2379, 0.0755, 0.9447], ["C", "2i", 0.2586, 0.3277, 0.9731], ["C", "2i", 0.3117, 0.1558, 0.0038], ["C", "2i", 0.4631, 0.7653, 0.4171], ["C", "2i", 0.4894, 0.4404, 0.2038], ["H", "2i", 0.0499, 0.5873, 0.2412], ["H", "2i", 0.0609, 0.3672, 0.5267], ["H", "2i", 0.089, 0.5545, 0.8591], ["H", "2i", 0.1793, 0.0777, 0.2385], ["H", "2i", 0.2695, 0.2151, 0.3769], ["H", "2i", 0.2448, 0.9054, 0.7814], ["H", "2i", 0.2357, 0.616, 0.4682], ["H", "2i", 0.2792, 0.9411, 0.9704], ["H", "2i", 0.2945, 0.6633, 0.1878], ["H", "2i", 0.3167, 0.3894, 0.0194], ["H", "2i", 0.3892, 0.6149, 0.0376], ["H", "2i", 0.4106, 0.084, 0.075], ["H", "2i", 0.3652, 0.8654, 0.3563], ["H", "2i", 0.4181, 0.2098, 0.5982], ["H", "2i", 0.4781, 0.6462, 0.3987], ["O", "2i", 0.1285, 0.84, 0.2412], ["O", "2i", 0.4031, 0.6574, 0.8558], ["O", "2i", 0.4146, 0.9139, 0.612], ["N", "2i", 0.1201, 0.9456, 0.7626], ["N", "2i", 0.3837, 0.5857, 0.1393], ["N", "2i", 0.4702, 0.4068, 0.3415], ["S", "2i", 0.4068, 0.7651, 0.5851]], "relaxed_in": "r²SCAN+rVV10", "starting_structure": "a measured one from the Crystallography Open Database"}, "ground_state": {"method": "r²SCAN+rVV10", "program": "dft", "energy_above_hull_meV_per_atom": 220, "band_gap_eV": 3.38, "magnetic_order": "none"}, "notes_on_the_results": {"notes": ["Spin–orbit coupling doesn't change the gap in r²SCAN on this structure, and so is taken not to change HSE06's.", "The remaining notes are on the crystal's structure and ground state.", "Its volume ends 6% smaller than in the measured structure from which it began. The calculation leaves out thermal and zero-point expansion."]}, "run_times": {"this_property": ["HSE06 single point with band energies (74 atoms, 8 k-points, bands at 5 k-points): 43 s on 32 vCPUs (Intel Xeon).", "r²SCAN single point, 2 runs (74 atoms): 8 s (18 k-points) and 37 s (64 k-points) on 16 vCPUs.", "r²SCAN single point with band energies, 3 runs (74 atoms, 18 k-points): from 34 s (bands at 15 k-points) to 79 s (bands at 64 k-points) on 16 vCPUs (Intel Xeon), summing to 2.6 min.", "r²SCAN+SOC single point with band energies (74 atoms, 18 k-points, with a search for the band edges over many further k-points): 34 s on 16 vCPUs (Intel Xeon).", "Together these used 86 vCPU-minutes.", "Of these, the runs added for a study of the band edges with spin–orbit coupling (methods run: r²SCAN, r²SCAN+SOC) used 63 vCPU-minutes.", "A calculation may also rest on runs that weren't added for it."]}}